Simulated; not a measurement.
{"formula": "La5Si3", "space_group": "I4/mcm", "property": "phonon spectrum", "method": {"name": "harmonic phonons by finite displacements in r²SCAN", "program": "The DFT code for the forces and phonopy 4.13 for the interpolation, with our own scripts for the force constants and sums", "known_error": "Our tests against measurement had no spectrum whose electrons changed their state."}, "notes": ["Wavevectors q are in the reciprocal axes of the conventional cell.", "The remaining notes are on the crystal's structure and ground state.", "r²SCAN can give a metal moments that are too large, or that the real one lacks, and can choose the wrong order."], "caution": "Some of these results are doubtful; see the notes after them.", "structure": {"cell": {"a": 8.035, "c": 14.037}, "sites": [["La", "4c", 0, 0, 0], ["La", "16l", 0.1789, 0.6789, 0.1471], ["Si", "4a", 0, 0, 0.25], ["Si", "8h", 0.3887, 0.8887, 0]], "relaxed_in": "r²SCAN", "starting_structure": "a measured one from the Crystallography Open Database"}, "values": {"has_imaginary_modes": null, "highest_frequency_cm-1": null, "mean_frequency_cm-1": null, "zero_point_energy_meV_per_atom": null, "vibrational_entropy_J_per_K_mol_atoms": null, "isochoric_heat_capacity_J_per_K_mol_atoms": null}, "ground_state": {"method": "r²SCAN", "program": "dft", "energy_above_hull_meV_per_atom": 0, "magnetic_order": "ferromagnetic"}, "notes_on_the_results": {"notes": ["Those differ slightly, which adds to the error of any difference between the runs, and can by itself fail a check.", "The spectrum isn't settled, since shifts of the atoms by about 0.003 Å changed the energy or the moments by more than harmonic forces allow.", "So the following numbers, which the forces give all the same, don't count as values. They may be far off, and show neither that the crystal is stable nor that it would distort. They were found by frozen waves at 4 distinct wavevectors, interpolated by phonopy from a superlattice that is at least 16 Å across. The lowest mode is 7i cm⁻¹ at q = (1/2, 0, 1/2).", "At Γ the optical modes are at 17, 43, 72 (×2), 74, 75, 76, 77 (×2), 78 (×2), 80, 83, 83 (×2), 83 (×2), 85, 90, 95, 103 (×2), 108 (×2), 112, 113, 120, 167, 170, 193 (×2), 198, 202 (×2), 205 (×2), 210, 223 (×2), 226, 229, 229 (×2), 271 and 285 cm⁻¹. The whole spectrum's top is 287 cm⁻¹.", "On the zone's boundary, where a wave doubles the cell, the lowest mode at each point is 7i cm⁻¹ at q = (1/2, 0, 1/2), 13 cm⁻¹ at q = (0, 0, 1) and 33 cm⁻¹ at q = (1/2, 1/2, 0).", "With every imaginary mode, which is 0.2% of all, taken as a real one of the same size, the sums over the zone give a mean frequency of 129 cm⁻¹, a zero-point energy of 24.1 meV per atom, and at 298 K an entropy of 41.7 and a heat capacity of 23.9 J/(K·mol of atoms). The lowest gap in the spectrum runs from 120 to 151 cm⁻¹.", "The remaining notes are on the crystal's structure and ground state.", "Learned potentials relaxed some other structures of this formula and put them higher, and DFT didn't calculate them, so one may still be lower."]}, "run_times": {"this_property": ["r²SCAN single point, 22 runs (spin-polarised): from 42 s (16 atoms, 6×6×6 k-mesh) to 12 min (32 atoms, 108 k-points) on 16 vCPUs (AMD EPYC), summing to 2.6 h.", "r²SCAN single point (32 atoms, 108 k-points, spin-polarised): 6.7 min on 32 vCPUs (Intel Xeon).", "r²SCAN single point, with its SCF unconverged, 15 runs (32 atoms, 108 k-points, spin-polarised): 39 min to 2.0 h each on 16 vCPUs (AMD EPYC), summing to 16 h.", "r²SCAN single point, 11 runs (32 atoms, 108 k-points, spin-polarised): 25 to 63 min each on 32 vCPUs, summing to 8.0 h.", "r²SCAN single point, 2 runs (32 atoms, 108 k-points, spin-polarised): 47 to 56 min each on 16 vCPUs (AMD EPYC).", "phonopy, phonon spectrum and thermal properties from given force constants (16 atoms): 2 s on 4 vCPUs (AMD EPYC).", "Together these used 589 vCPU-hours."]}}